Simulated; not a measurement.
{"series": "SiH2Cl2*, on the clean faces of conductors", "what_changes": "the face", "about": "These values are gathered from the members' own records, and the series may have further members that aren't given here. A pair of members is compared in the methods that have both. The methods disagree on it if two put it in opposite orders, each by more than any stated margin, and it's otherwise too close to tell if one is within that margin. Signs are counted likewise. A percentage is null where the mean size is within the margin. Agreement between methods doesn't show that they're right.", "quantities": [{"quantity": "the energy of SiH2Cl2(g) → SiH2Cl2*, in eV", "methods_and_checks": ["Plane-wave PAW DFT. rev-vdW-DF2 made the structures and vibrations, from starts that learned potentials proposed, and r²SCAN+rVV10, optB88-vdW and RPBE are single points on those structures. optB88-vdW is close kin to rev-vdW-DF2, so their agreement shows little, and RPBE has no dispersion, so it binds large fragments too weakly. A star marks what is adsorbed. Each fragment is alone in its cell on a clean face, where a film that grows is crowded and rough. Energies are electronic, with no zero-point energy unless they say so. Against 9 binding energies of H, O and small molecules on Ru, Rh and Ir, derived from measurements, the mean absolute error was 0.33 eV (29% of the mean size) in rev-vdW-DF2, 0.49 (43%) in r²SCAN+rVV10, 0.33 (29%) in optB88-vdW and 0.29 (25%) in RPBE. In rev-vdW-DF2, all of them were too strong. RPBE's error is mostly that of NH₃ and two alkanes, which it binds too weakly or not at all. In rev-vdW-DF2, 7 differences between them of over 0.2 eV (0.61 on average) were 25% off, and 100% had the right sign. So rev-vdW-DF2 missed our pass mark (0.2 eV and 25%, with differences under 50% off and 85% right in sign). Trends between faces are barely tested. No measured case had a halogen, a precursor or a large ligand, or was on Mo or a compound."], "members": [{"member": "C49-TiSi₂(021)", "note": "In DFT 3 of its 5 starts didn't stay whole, and the lowest of those became SiHCl* + Cl* + H*, so this minimum may be a high and short-lived one, whose energy is no guide to how strongly the face binds it.", "rev-vdW-DF2": -0.33, "r²SCAN+rVV10": -0.33, "optB88-vdW": -0.41, "RPBE": 0.16}, {"member": "C54-TiSi₂(111)", "note": "In DFT 2 of its 5 starts didn't stay whole, and the lowest of those became SiHCl2* + H*, so this minimum may be a high and short-lived one, whose energy is no guide to how strongly the face binds it.", "rev-vdW-DF2": -0.46, "r²SCAN+rVV10": -0.47, "optB88-vdW": -0.42, "RPBE": 0.35}, {"member": "C54-TiSi₂(131)", "note": "In DFT 2 of its 5 starts didn't stay whole, and the lowest of those became SiHCl* + Cl* + H*, so this minimum may be a high and short-lived one, whose energy is no guide to how strongly the face binds it.", "rev-vdW-DF2": -1.65, "r²SCAN+rVV10": -1.66, "optB88-vdW": -1.58, "RPBE": -0.65}, {"member": "CoSi(100)", "note": "In DFT 1 of its 3 starts didn't stay whole, and the lowest of those became SiHCl2* + H*, so this minimum may be a high and short-lived one, whose energy is no guide to how strongly the face binds it.", "rev-vdW-DF2": -1.66, "r²SCAN+rVV10": -1.88, "optB88-vdW": -1.6, "RPBE": -0.72}, {"member": "CoSi₂(110)", "note": "In DFT 5 of its 6 starts didn't stay whole, and the lowest of those became SiHCl2* + H*, so this minimum may be a high and short-lived one, whose energy is no guide to how strongly the face binds it.", "rev-vdW-DF2": -0.43, "r²SCAN+rVV10": -0.48, "optB88-vdW": -0.5, "RPBE": 0.17}, {"member": "CoSi₂(111)", "rev-vdW-DF2": -0.35, "r²SCAN+rVV10": -0.36, "optB88-vdW": -0.44, "RPBE": 0.18}, {"member": "CsCl-type RuSi(110)", "note": "In DFT 1 of its 2 starts didn't stay whole, and the lowest of those became SiHCl2* + H*, so this minimum may be a high and short-lived one, whose energy is no guide to how strongly the face binds it.", "rev-vdW-DF2": -1.69, "r²SCAN+rVV10": -1.89, "optB88-vdW": -1.51, "RPBE": -0.79}, {"member": "Cu(111)", "rev-vdW-DF2": -0.45, "r²SCAN+rVV10": -0.86, "optB88-vdW": -0.36, "RPBE": 0.46}, {"member": "HfSi(210)", "rev-vdW-DF2": -1.74, "r²SCAN+rVV10": -1.76, "optB88-vdW": -1.7, "RPBE": -0.65}, {"member": "IrSi(011)", "note": "In DFT 1 of its 5 starts didn't stay whole, and the lowest of those became SiHCl* + Cl* + H*, so this minimum may be a high and short-lived one, whose energy is no guide to how strongly the face binds it.", "rev-vdW-DF2": -0.44, "r²SCAN+rVV10": -0.51, "optB88-vdW": -0.49, "RPBE": 0.24}, {"member": "MnP-type RhSi(011)", "note": "In DFT 2 of its 5 starts didn't stay whole, and the lowest of those became SiHCl* + Cl* + H*, so this minimum may be a high and short-lived one, whose energy is no guide to how strongly the face binds it.", "rev-vdW-DF2": -0.47, "r²SCAN+rVV10": -0.53, "optB88-vdW": -0.54, "RPBE": 0.22}, {"member": "Mo(110)", "note": "In DFT 1 of its 3 starts didn't stay whole, and the lowest of those became SiHCl2* + H*, so this minimum may be a high and short-lived one, whose energy is no guide to how strongly the face binds it.", "rev-vdW-DF2": -2.57, "r²SCAN+rVV10": -2.87, "optB88-vdW": -2.44, "RPBE": -1.65}, {"member": "Mo(111)", "note": "In DFT 2 of its 3 starts didn't stay whole, and the lowest of those became SiH2Cl* + Cl*, so this minimum may be a high and short-lived one, whose energy is no guide to how strongly the face binds it.", "rev-vdW-DF2": -2.0, "r²SCAN+rVV10": -2.24, "optB88-vdW": -1.95, "RPBE": -1.14}, {"member": "Mo(321)", "note": "In DFT 3 of its 5 starts didn't stay whole, and the lowest of those became SiH* + 2 Cl* + H*, so this minimum may be a high and short-lived one, whose energy is no guide to how strongly the face binds it.", "rev-vdW-DF2": -0.83, "r²SCAN+rVV10": -0.97, "optB88-vdW": -0.87, "RPBE": 0.06}, {"member": "Mo₃Si(110)", "note": "In DFT 2 of its 3 starts didn't stay whole, and the lowest of those became SiHCl2* + H*, so this minimum may be a high and short-lived one, whose energy is no guide to how strongly the face binds it.", "rev-vdW-DF2": -1.57, "r²SCAN+rVV10": -1.67, "optB88-vdW": -1.44, "RPBE": -0.77}, {"member": "Mo₅Si₃(110)", "rev-vdW-DF2": -1.37, "optB88-vdW": -1.27, "RPBE": -0.47}, {"member": "NbSi₂(10-12)", "note": "In DFT 1 of its 3 starts didn't stay whole, and the lowest of those became SiHCl2* + H*, so this minimum may be a high and short-lived one, whose energy is no guide to how strongly the face binds it.", "rev-vdW-DF2": -0.94, "r²SCAN+rVV10": -0.94, "optB88-vdW": -0.79, "RPBE": -0.02}, {"member": "NiSi(010)", "r²SCAN+rVV10": -1.8, "optB88-vdW": -1.43, "RPBE": -0.38}, {"member": "NiSi(111)", "rev-vdW-DF2": -0.4, "r²SCAN+rVV10": -0.42, "optB88-vdW": -0.49, "RPBE": 0.21}, {"member": "NiSi₂(111)", "rev-vdW-DF2": -0.36, "r²SCAN+rVV10": -0.37, "optB88-vdW": -0.45, "RPBE": 0.19}, {"member": "PtSi(011)", "rev-vdW-DF2": -0.36, "r²SCAN+rVV10": -0.4, "optB88-vdW": -0.46, "RPBE": 0.22}, {"member": "Rh(100)", "note": "In DFT 4 of its 5 starts didn't stay whole, and the lowest of those became SiH* + 2 Cl* + H*, so this minimum may be a high and short-lived one, whose energy is no guide to how strongly the face binds it.", "rev-vdW-DF2": -0.65, "r²SCAN+rVV10": -0.87, "optB88-vdW": -0.7, "RPBE": 0.39}, {"member": "Rh(211)", "rev-vdW-DF2": -0.89, "r²SCAN+rVV10": -1.1, "optB88-vdW": -0.92, "RPBE": 0.12}, {"member": "ScSi(010)", "note": "In DFT 3 of its 6 starts didn't stay whole, and the lowest of those became SiH2* + 2 Cl*, so this minimum may be a high and short-lived one, whose energy is no guide to how strongly the face binds it.", "rev-vdW-DF2": -2.33, "r²SCAN+rVV10": -2.38, "optB88-vdW": -2.46, "RPBE": -1.57}, {"member": "TaSi₂(10-12)", "note": "In DFT 2 of its 4 starts didn't stay whole, and the lowest of those became SiHCl2* + H*, so this minimum may be a high and short-lived one, whose energy is no guide to how strongly the face binds it.", "rev-vdW-DF2": -0.88, "r²SCAN+rVV10": -0.91, "optB88-vdW": -0.73, "RPBE": 0.03}, {"member": "TiSi(210)", "rev-vdW-DF2": -1.51, "r²SCAN+rVV10": -1.48, "optB88-vdW": -1.44, "RPBE": -0.38}, {"member": "Ti₅Si₃(0001)", "note": "It has no spin in r²SCAN+rVV10, which would make the slab a stronger magnet. Its energy includes rev-vdW-DF2's change with spin less the clean slab's, of -0.01 eV. It had the program's warning on its electronic state: unconfirmed state. In DFT 1 of its 2 starts didn't stay whole, and the lowest of those became SiH2Cl* + Cl*, so this minimum may be a high and short-lived one, whose energy is no guide to how strongly the face binds it.", "rev-vdW-DF2": -2.7, "r²SCAN+rVV10": -2.83, "optB88-vdW": -2.6, "RPBE": -1.68}, {"member": "W(110)", "note": "In DFT 1 of its 3 starts didn't stay whole, and the lowest of those became SiHCl2* + H*, so this minimum may be a high and short-lived one, whose energy is no guide to how strongly the face binds it.", "rev-vdW-DF2": -2.74, "r²SCAN+rVV10": -3.16, "optB88-vdW": -2.56, "RPBE": -1.83}, {"member": "ZrSi₂(021)", "rev-vdW-DF2": -0.47, "r²SCAN+rVV10": -0.46, "optB88-vdW": -0.5, "RPBE": 0.2}, {"member": "tetragonal WSi₂(112)", "rev-vdW-DF2": -0.38, "r²SCAN+rVV10": -0.39, "optB88-vdW": -0.46, "RPBE": 0.18}, {"member": "δ-Ni₂Si(100)", "rev-vdW-DF2": -1.85, "r²SCAN+rVV10": -2.15, "optB88-vdW": -1.72, "RPBE": -1.02}]}]}